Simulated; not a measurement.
{"formula": "Ba3Mo2O6N2", "space_group": "R-3m", "property": "relaxed structure and formation energy", "method": {"name": "r²SCAN", "program": "dft", "known_error": "On oxides and halides in our tests, it missed measured formation enthalpies by 0.07 eV per atom and volumes by 1% on average. Its competing phases and elements may have used any of our builds. Put on one zero, their energies agreed within 0.13 meV per atom in nine of ten, but about one magnetic run in fifty ended in another state."}, "notes": ["A learned potential took the relaxation's first steps, and DFT finished it. No distortion of lower symmetry was looked for, except any that an order of spins or orbitals brings, so the crystal may be unstable against one.", "The hull is built from a list of measured and predicted phases of these elements, in the same method. Most of those were relaxed by a learned potential and then loosely by DFT, which in a few left the potential's cell as it was.", "In our tests the cohesive energies of 22 transition metals missed by 0.4 eV per atom on average, and a compound carries its elements' errors in proportion.", "A label such as Ba1 counts that element's sites, in the structure's order.", "The formation energy is relative to bcc Ba, bcc Mo, O₂ molecules and N₂ molecules.", "The relaxed crystal is itself among the listed phases, one from the Materials Project.", "In a wide-gap oxide of Ti, V, Nb, Ta, Mo or W, the gap in r²SCAN is typically 0 to 15% below the measured edge of absorption, by our tests."], "values": {"formation_energy_eV_per_atom": -2.357, "energy_above_hull_meV_per_atom": 9, "cohesive_energy_eV_per_atom": 5.74, "band_gap_eV": 3.45, "gap_is_direct": false, "least_direct_gap_eV": 3.6, "density_g_per_cm3": 5.45, "volume_Å3_per_atom": 17.07, "magnetic_order": "none", "dimensions_of_bonding": 3, "is_polar": false, "nearest_neighbours_Å": {"Mo–N": 1.72, "Mo–O": 1.83, "Ba–N": 2.67, "Ba–O": 2.75}, "neighbours": {"Ba1": "6 O at 2.78 Å and 6 N at 3.46 Å", "Ba2": "1 N at 2.67 Å and 9 O (3 at 2.75 and 6 at 3.06 Å)", "Mo": "1 N at 1.72 Å and 3 O at 1.83 Å [MoNO₃ tetrahedron]", "O": "1 Mo at 1.83 Å and 4 Ba (1 at 2.75, 1 at 2.78 and 2 at 3.06 Å)", "N": "1 Mo at 1.72 Å and 4 Ba (1 at 2.67 and 3 at 3.46 Å)"}, "shortest_distances_of_other_pairs_Å": {"Ba–Mo": 3.68, "Ba–Ba": 3.77, "Mo–Mo": 3.99}, "lowest_mixture_of_other_formulas": [{"formula": "Ba2MoO5", "space_group": "Pna2_1", "share_of_atoms": 0.615, "formation_energy_eV_per_atom": -2.823, "structure_is_by_analogy": true}, {"formula": "BaMoON2", "space_group": "C222_1", "share_of_atoms": 0.385, "formation_energy_eV_per_atom": -1.466, "structure_is_by_analogy": true}], "energy_above_that_mixture_meV_per_atom": -56}, "structure": {"cell": {"a": 5.99, "c": 21.422}, "sites": [["Ba", "3a", 0, 0, 0], ["Ba", "6c", 0, 0, 0.2016], ["Mo", "6c", 0, 0, 0.4068], ["O", "18h", 0.167, 0.833, 0.1017], ["N", "6c", 0, 0, 0.3263]], "relaxed_in": "r²SCAN", "before_relaxation": {"source": "a calculated one from the Materials Project", "space_group": "R-3m", "cell": {"a": 6.094, "c": 21.644}, "sites": [["Ba", "3a", 0, 0, 0], ["Ba", "6c", 0, 0, 0.2016], ["Mo", "6c", 0, 0, 0.4065], ["O", "18h", 0.1665, 0.8335, 0.1012], ["N", "6c", 0, 0, 0.3258]]}}, "notes_on_the_results": {"notes": ["Through its 6 O and 6 N, Ba1 shares faces with 8 Ba, and edges with 6 Ba and 6 Mo. Through its 9 O and 1 N, Ba2 shares faces with 7 Ba, edges with 3 Mo, and corners with 6 Ba and 4 Mo. Through its 3 O and 1 N, Mo shares edges with 6 Ba, and corners with 4 Ba.", "The crystal lies 9 meV per atom above another structure of this formula, one from our own calculations in space group C2. That structure has a formation energy of −2.366 eV per atom and 17.2 Å³ per atom, and is listed with 13 atoms in its primitive cell. On its own mesh of k-points, that structure's gap is 3.8 eV in r²SCAN.", "No moments survive from a start with parallel spins.", "The band gap is indirect, from the zone-boundary point k = (0, 0, 1.5) to the zone-boundary point k = (0.5, 0, 0.5). The least direct gap lies at a point near k = (0.42, 0, 0.83). Here k is in the reciprocal axes of the conventional cell."]}, "run_times": {"relaxation_and_ground_state": ["The learned potential PET-MAD, first guess at the structure, which DFT may not use (13 atoms): 11 s on 4 vCPUs (AMD EPYC).", "r²SCAN single point, 2 runs (13 atoms): 23 s (50 k-points, spin-polarised) and 26 s (196 k-points) on 4 vCPUs (Intel Xeon).", "r²SCAN relaxation (13 atoms, 50 k-points, 5 steps): 27 s on 4 vCPUs (Intel Xeon).", "r²SCAN single point with band energies, 3 runs (13 atoms, 50 k-points): from 15 s (bands at 49 k-points) to 31 s (bands at 48 k-points) on 4 vCPUs, summing to 63 s.", "Together these used 10 vCPU-minutes."]}}